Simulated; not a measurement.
{"series": "MoOF4*, on the clean faces of conductors", "what_changes": "the face", "about": "These values are gathered from the members' own records, and the series may have further members that aren't given here. A pair of members is compared in the methods that have both. The methods disagree on it if two put it in opposite orders, each by more than any stated margin, and it's otherwise too close to tell if one is within that margin. Signs are counted likewise. A percentage is null where the mean size is within the margin. Agreement between methods doesn't show that they're right.", "quantities": [{"quantity": "the energy of MoOF4(g) → MoOF4*, in eV", "methods_and_checks": ["Plane-wave PAW DFT. rev-vdW-DF2 made the structures and vibrations, from starts that learned potentials proposed, and r²SCAN+rVV10, optB88-vdW and RPBE are single points on those structures. optB88-vdW is close kin to rev-vdW-DF2, so their agreement shows little, and RPBE has no dispersion, so it binds large fragments too weakly. A star marks what is adsorbed. Each fragment is alone in its cell on a clean face, where a film that grows is crowded and rough. Energies are electronic, with no zero-point energy unless they say so. Against 9 binding energies of H, O and small molecules on Ru, Rh and Ir, derived from measurements, the mean absolute error was 0.33 eV (29% of the mean size) in rev-vdW-DF2, 0.49 (43%) in r²SCAN+rVV10, 0.33 (29%) in optB88-vdW and 0.29 (25%) in RPBE. In rev-vdW-DF2, all of them were too strong. RPBE's error is mostly that of NH₃ and two alkanes, which it binds too weakly or not at all. In rev-vdW-DF2, 7 differences between them of over 0.2 eV (0.61 on average) were 25% off, and 100% had the right sign. So rev-vdW-DF2 missed our pass mark (0.2 eV and 25%, with differences under 50% off and 85% right in sign). Trends between faces are barely tested. No measured case had a halogen, a precursor or a large ligand, or was on Mo or a compound. In all 26 whole reactions that were checked against tabulated enthalpies (of metal halides, carbonyls and RuO₄), all four methods put the way from the gaseous precursor to the film too far uphill, by a mean 1.6 to 1.9 eV a molecule (47% to 57% of the mean size). Their spread doesn't show this error, and how it's shared among the steps is unknown."], "members": [{"member": "Mo(110)", "rev-vdW-DF2": -3.61, "r²SCAN+rVV10": -4.19, "optB88-vdW": -3.7, "RPBE": -2.01}, {"member": "Mo(111)", "note": "In DFT 1 of its 5 starts didn't stay whole, and the lowest of those became MoOF2* + 2 F*, so this minimum may be a high and short-lived one, whose energy is no guide to how strongly the face binds it.", "rev-vdW-DF2": -4.67, "r²SCAN+rVV10": -5.41, "optB88-vdW": -4.71, "RPBE": -3.18}, {"member": "Mo(321)", "note": "In DFT 3 of its 5 starts didn't stay whole, and the lowest of those became MoOF3* + F*, so this minimum may be a high and short-lived one, whose energy is no guide to how strongly the face binds it.", "rev-vdW-DF2": -4.41, "r²SCAN+rVV10": -5.09, "optB88-vdW": -4.45, "RPBE": -2.74}], "agreement": {"margin": 0.05, "all methods but RPBE": {"on_each_member's_sign": {"agree": 3, "disagree": 0}, "on_each_pair's_order": {"agree": 3, "disagree": 0}}, "all methods": {"on_each_member's_sign": {"agree": 3, "disagree": 0}, "on_each_pair's_order": {"agree": 3, "disagree": 0}}, "r²SCAN+rVV10 against rev-vdW-DF2": {"on_each_member's_sign": {"agree": 3, "disagree": 0}, "on_each_pair's_order": {"agree": 3, "disagree": 0}, "mean_difference": -0.667, "mean_absolute_difference_as_percent_of_the_mean_size": 15.8, "mean_absolute_difference_in_changes_between_members_as_percent_of_their_mean_size": 15.1}, "optB88-vdW against rev-vdW-DF2": {"on_each_member's_sign": {"agree": 3, "disagree": 0}, "on_each_pair's_order": {"agree": 3, "disagree": 0}, "mean_difference": -0.0567, "mean_absolute_difference_as_percent_of_the_mean_size": 1.3, "mean_absolute_difference_in_changes_between_members_as_percent_of_their_mean_size": 4.7}, "RPBE against rev-vdW-DF2": {"on_each_member's_sign": {"agree": 3, "disagree": 0}, "on_each_pair's_order": {"agree": 3, "disagree": 0}, "mean_difference": 1.59, "mean_absolute_difference_as_percent_of_the_mean_size": 37.5, "mean_absolute_difference_in_changes_between_members_as_percent_of_their_mean_size": 17.0}}}]}